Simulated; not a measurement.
{"formula": "AgHg2InTe4", "space_group": "I-42m", "property": "orbital make-up of the electronic states", "method": {"name": "r²SCAN+rVV10, with Löwdin's projections of the states", "program": "our DFT code", "known_error": "In our tests on 61 crystals, our DFT code and VASP agreed within 0.05 eV on a centre and 1 point on a share nine times in ten, but another choice of orbitals often changes a share by 10 to 60% of itself, and typically moves a centre by 0.1 eV, or by 0.3 for an early metal's d and 0.7 for a metal's p."}, "notes": ["Our DFT code projects the states on free atoms' orbitals, made orthogonal by Löwdin's method, and our own script averages over energy, so counts and shares are approximate.", "A shell's centre is the mean energy of the middle 80% of its filled states, over all its element's atoms, and its marks are the means around their 10% and 90% points. Its count includes its share of the bonds, so a formally empty shell has one too.", "Energies are from the valence-band top, and states are counted down to −12 eV, or −17 for Hg 5d, In 5s, In 5p, Te 5s and Te 5p. A shell may have gaps between its marks, so its centre is a mean and needn't be a level. Weight in a distant band can pull a mark far out, and the centre too.", "The shares of the highest filled and the lowest empty state are means over any states that are degenerate with them. Those within 0.3 eV can differ, since a flatter band nearby can outweigh that state.", "These states are calculated without spin–orbit coupling, which would split Hg 5d, In 5p and Te 5p, and could mix or swap the make-up of the band edges.", "The remaining notes are on the crystal's structure and ground state.", "r²SCAN+rVV10 puts Cu's and Ag's filled d levels too high, so such a compound's gap is typically 0.6 to 1.1 eV too narrow, and can close."], "caution": "Some of these results are doubtful; see the notes after them.", "structure": {"cell": {"a": 6.5, "c": 12.903}, "sites": [["Ag", "2a", 0, 0, 0], ["Hg", "4d", 0, 0.5, 0.25], ["In", "2b", 0, 0, 0.5], ["Te", "8i", 0.2475, 0.2475, 0.1223]], "relaxed_in": "r²SCAN+rVV10", "starting_structure": "a calculated one, made by putting other elements into a structure from the Materials Project or the Crystallography Open Database and relaxing it with the learned potential PET-OMat"}, "values": {"filled_shells": {"Ag 4d": {"electrons_per_atom": 9.9, "centre_eV": -3.88, "lower_mark_eV": -4.6, "upper_mark_eV": -2.1}, "Hg 5d": {"electrons_per_atom": 10.0, "centre_eV": -7.06, "lower_mark_eV": -7.3, "upper_mark_eV": -6.4}, "In 5s": {"electrons_per_atom": 1.1, "centre_eV": -6.34, "lower_mark_eV": -11.7, "upper_mark_eV": -3.5}, "In 5p": {"electrons_per_atom": 1.7, "centre_eV": null, "lower_mark_eV": null, "upper_mark_eV": -1.7}, "Te 5s": {"electrons_per_atom": 1.8, "centre_eV": -11.32, "lower_mark_eV": -11.8, "upper_mark_eV": -7.4}, "Te 5p": {"electrons_per_atom": 4.7, "centre_eV": -2.57, "lower_mark_eV": -5.7, "upper_mark_eV": -0.8}}, "shares_within_0.3_eV_of_the_valence_band_top_percent": {"Te 5p": 83, "Ag 4d": 9, "Hg 5d": 4, "In 5p": 1, "the rest": 3}, "shares_within_0.3_eV_of_the_conduction_band_bottom_percent": {"Te 5p": 22, "Te 5s": 21, "In 5s": 12, "Ag 4d": 1, "Hg 5d": 1, "the rest": 43}, "shares_of_the_highest_filled_state_percent": {"Te 5p": 84, "Ag 4d": 9, "Hg 5d": 4, "the rest": 2}, "shares_of_the_lowest_empty_state_percent": {"Te 5s": 25, "In 5s": 14, "Te 5p": 10, "the rest": 50}}, "ground_state": {"method": "r²SCAN+rVV10", "program": "our DFT code", "energy_above_hull_meV_per_atom": 1, "magnetic_order": "none"}, "notes_on_the_results": {"notes": ["Part of In 5p lies far down, among the s bands, which pull its lower mark down to −11.4 eV, and can pull its centre too, which comes out at −4.87 eV, so neither is given as a value.", "At the conduction-band bottom the band is so light that few k-points lie near it, so the shares within 0.3 eV of it may be off by 10 points.", "The rest of the states lies in shells that aren't named, such as most elements' outer s, or in no orbital, as between the atoms. At the conduction-band bottom it is so large that the named shells are a poor description. Most metals' empty p shells aren't projected on, so their neighbours' counts and shares take in part of that weight."]}, "run_times": {"this_property": ["Our DFT code, r²SCAN+rVV10 single point with density of states (8 atoms, 6×6×6 k-mesh, 10×10×10 k-mesh for the density of states): 28 s on 16 vCPUs (AMD EPYC)."]}}